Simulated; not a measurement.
{"formula": "CuCdCl4", "space_group": "C2/c", "property": "relaxed structure and formation energy", "method": {"name": "r²SCAN+rVV10", "program": "dft", "known_error": "On layered crystals in our tests, it missed measured formation enthalpies by 0.08 eV per atom and volumes by 1.9% on average. Its competing phases and elements may have used any of our builds. Put on one zero, their energies agreed within 0.13 meV per atom in nine of ten, but about one magnetic run in fifty ended in another state."}, "notes": ["A learned potential took the relaxation's first steps, and DFT finished it. No distortion of lower symmetry was looked for, except any that an order of spins or orbitals brings, so the crystal may be unstable against one.", "The hull is built from a list of measured and predicted phases of these elements, in the same method. Most of those were relaxed by a learned potential and then loosely by DFT, which in a few left the potential's cell as it was.", "In our tests the cohesive energies of 22 transition metals missed by 0.4 eV per atom on average, and a compound carries its elements' errors in proportion.", "A label such as Cl1 counts that element's sites, in the structure's order.", "The formation energy is relative to fcc Cu, hcp Cd and Cl₂ molecules.", "Our list of phases has no other structure of this formula, so none was compared.", "Its gap is called direct or indirect in the zone of the magnetic cell, which is twice as large as the crystal's primitive cell and folds its bands.", "Without a U, the gap in r²SCAN+rVV10 of a compound with moments on an open d shell can be several times too narrow.", "r²SCAN+rVV10 can choose the wrong magnetic order, or give one to a crystal that really has none."], "values": {"formation_energy_eV_per_atom": -1.09, "energy_above_hull_meV_per_atom": 26, "cohesive_energy_eV_per_atom": 2.88, "band_gap_eV": 1.19, "gap_is_direct": false, "least_direct_gap_eV": 1.23, "density_g_per_cm3": 3.87, "volume_Å3_per_atom": 22.73, "magnetic_order": "antiferromagnetic", "kind_of_order_is_decided_in_this_method": true, "net_moment_μB_per_formula_unit": 0.0, "dimensions_of_bonding": 2, "is_polar": false, "nearest_neighbours_Å": {"Cu–Cl": 2.28, "Cd–Cl": 2.56}, "neighbours": {"Cu": "6 Cl (2 at 2.28, 2 at 2.34 and 2 at 2.87 Å) [CuCl₆ octahedron, uneven bonds, angles 86 to 94°]", "Cd": "6 Cl (2 at 2.56, 2 at 2.64 and 2 at 2.68 Å) [CdCl₆ octahedron, angles 78 to 102°]", "Cl1": "1 Cu at 2.34 Å and 2 Cd at 2.64 and 2.68 Å", "Cl2": "2 Cu at 2.28 and 2.87 Å and 1 Cd at 2.56 Å"}, "shortest_distances_of_other_pairs_Å": {"Cu–Cd": 3.64, "Cu–Cu": 3.8, "Cd–Cd": 3.8}, "lowest_mixture_of_other_formulas": [{"formula": "CdCl2", "space_group": "R-3m", "share_of_atoms": 0.5, "formation_energy_eV_per_atom": -1.429, "structure_is_from": "the Materials Project"}, {"formula": "CuCl2", "space_group": "C2/m", "share_of_atoms": 0.5, "formation_energy_eV_per_atom": -0.804, "structure_is_from": "the Materials Project"}], "energy_above_that_mixture_meV_per_atom": 26}, "structure": {"cell": {"a": 15.28, "b": 3.796, "c": 12.59, "beta": 131.65}, "sites": [["Cu", "4a", 0, 0, 0], ["Cd", "4e", 0, 0.4842, 0.25], ["Cl", "8f", 0.1204, 0.0242, 0.947], ["Cl", "8f", 0.1213, 0.3954, 0.1787]], "relaxed_in": "r²SCAN+rVV10", "before_relaxation": {"source": "a calculated one from the Alexandria database", "space_group": "C2/c", "cell": {"a": 15.689, "b": 3.959, "c": 12.766, "beta": 126.78}, "sites": [["Cu", "4a", 0, 0, 0], ["Cd", "4e", 0, 0.4682, 0.25], ["Cl", "8f", 0.1074, 0.0413, 0.93], ["Cl", "8f", 0.112, 0.3713, 0.1658]]}}, "notes_on_the_results": {"notes": ["The lowest orders that were compared lie within 1 meV per magnetic atom of each other, so in this method the crystal would order only below about 10 K, if at all, unless other pairs of spins couple more strongly.", "Through its 6 Cl, Cu shares edges with 2 Cu and 4 Cd. Through its 6 Cl, Cd shares edges with 4 Cu and 2 Cd.", "The strongest bonds, judged by their lengths, form layers, and the shortest contact between those is Cl–Cl at 3.59 Å."]}, "run_times": {"relaxation_and_ground_state": ["The learned potential PET-MAD, first guess at the structure, which DFT may not use (12 atoms): 10 s on 4 vCPUs (AMD EPYC).", "r²SCAN+rVV10 single point, 4 runs (12 atoms): from 6 s (24 k-points, light settings) to 25 s (36 k-points, spin-polarised) on 4 vCPUs (Intel Xeon), summing to 64 s.", "r²SCAN+rVV10 single point, 13 runs (spin-polarised, light settings): from 8 s (24 atoms, 12 k-points) to 32 s (24 atoms, 40 k-points) on 16 vCPUs (Intel Xeon), summing to 3.5 min.", "r²SCAN+rVV10 relaxation, 3 runs (spin-polarised): from 16 s (12 atoms, 144 k-points, 2 steps) to 34 s (12 atoms, 36 k-points, 7 steps) on 16 vCPUs (Intel Xeon), summing to 75 s.", "r²SCAN+rVV10 single point with band energies, 3 runs (24 atoms, 72 k-points, spin-polarised): from 42 s (bands at 27 k-points) to 53 s (bands at 66 k-points) on 16 vCPUs (Intel Xeon), summing to 2.5 min.", "Together these used 2.0 vCPU-hours."]}}